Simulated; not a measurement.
{"property": "segregation of a dopant, solute or vacancy to a planar fault", "host": "Rh", "host_structure": "fcc", "fault": "intrinsic stacking fault on (1 1 1)", "guest": "Sn on a site of Rh", "series": ["Guests on sites of Rh at the intrinsic stacking fault on (1 1 1) in fcc Rh"], "definition": "A segregation energy is that of the cell with the guest at a site, less that with it at the reference, 12.1 Å from the fault's middle. A negative one means that the fault binds the guest.", "method": "r²SCAN, with plane waves and PAW, in a fixed periodic cell of 132 sites, in which the faults lie 24 Å apart and the guest 9.3 Å from its images. The learned potential PET-MAD, which knows no charge, relaxed 15 starts, with the guest or its neighbours pushed off each site. r²SCAN relaxed every atom, from each ideal site, keeping each start's symmetry. The plane waves faded out smoothly about a cutoff of 450 eV, with Gaussian smearing of 0.2 eV, and energies are taken to zero width. It was relaxed on 4×4×1 k-points, and its energy is on 7×7×2. The DFT code's search for lower electronic states ran on each final structure, on the coarser mesh, and included magnetic ones. PBEsol and RPBE repeated the main sites as single points on r²SCAN's structures, at 360 and 360 eV. The structures were scaled by 0.995 for PBEsol and 1.014 for RPBE, which brings the pure host to that functional's own volume. There is no spin–orbit coupling, and no vibration or temperature. Neighbours are listed out to 3.28 Å, or to 1.22 times the nearest one's distance if that is more.", "known_errors": "No segregation energy has been checked directly. The changes that they imply in an intrinsic fault's energy missed their check against four measured alloys of Cu and Ag, with 5 to 10% of solute: all fell, as measured, but the median error was 75% (8 mJ/m²), and the three of Cu fell too far. Wider or longer cells, or denser k-meshes, moved the energies of ten substitutional solutes in nonmagnetic elemental metals by 0.005 eV (5%) on average, and at most by 0.02. Larger cells weren't tried in compounds. A search with three times the starts and no symmetry changed one of 13 cases drawn at random, none of them an interstitial, by over 0.01 eV. That was Ni in TiN, by 0.06, which can leave its site in several directions. A metal's expansion is an estimate, corrected by the finer mesh's stress and a guessed stiffness, and can differ by 0.05 Å from its relaxed structure's.", "segregation_energy_on_the_site_nearest_the_fault's_middle_eV": {"r2SCAN": -0.117, "PBEsol": -0.109, "RPBE": -0.096}, "agreement": "The methods agree on the sign. They span 0.021, or 20% of their mean size.", "sites": [{"height_ang": -1.11, "segregation_energy_eV": {"r2SCAN": -0.117, "PBEsol": -0.109, "RPBE": -0.096}, "r2SCAN": {"without_the_guest": {"stacking": "hexagonal", "neighbours_ang": "9 Rh at 2.687, 3 Rh at 2.702", "bader_charge_e": -0.01}, "neighbours_ang": "9 Rh at 2.728, 3 Rh at 2.739", "move_off_the_site_ang": 0.02, "bader_charge_e": 0.9, "segregation_on_the_coarser_mesh_eV": -0.172}}, {"height_ang": -3.3, "segregation_energy_eV": {"r2SCAN": -0.043, "PBEsol": -0.03, "RPBE": -0.028}, "r2SCAN": {"without_the_guest": {"stacking": "cubic", "neighbours_ang": "6 Rh at 2.684, 6 Rh at 2.688", "bader_charge_e": 0.01}, "neighbours_ang": "6 Rh at 2.721, 3 Rh at 2.731, 3 Rh at 2.737", "move_off_the_site_ang": 0.0, "bader_charge_e": 0.92, "segregation_on_the_coarser_mesh_eV": -0.075}}, {"height_ang": -5.49, "segregation_energy_eV": {"r2SCAN": 0.03}, "r2SCAN": {"without_the_guest": {"stacking": "cubic", "neighbours_ang": "3 Rh at 2.683, 9 Rh at 2.688", "bader_charge_e": 0.0}, "neighbours_ang": "6 Rh at 2.724, 6 Rh at 2.736", "move_off_the_site_ang": 0.0, "bader_charge_e": 0.9, "segregation_on_the_coarser_mesh_eV": 0.018}}, {"height_ang": -9.88, "segregation_energy_eV": {"r2SCAN": -0.01}, "r2SCAN": {"without_the_guest": {"stacking": "cubic", "neighbours_ang": "12 Rh at 2.688", "bader_charge_e": 0.0}, "neighbours_ang": "6 Rh at 2.723, 6 Rh at 2.736", "move_off_the_site_ang": 0.0, "bader_charge_e": 0.9, "segregation_on_the_coarser_mesh_eV": -0.011}}, {"height_ang": 12.07, "role": "the reference", "stands_at_eV": 0.0, "r2SCAN": {"without_the_guest": {"stacking": "cubic", "neighbours_ang": "12 Rh at 2.688", "bader_charge_e": 0.0}, "neighbours_ang": "6 Rh at 2.724, 6 Rh at 2.735", "move_off_the_site_ang": 0.0, "bader_charge_e": 0.9}}], "change_in_the_fault's_energy_for_each_percent_of_those_sites_mJ_per_m2": {"about": "It's an estimate for dilute guests spread at random, with no segregation. One part sums the energies on the 6 atomic planes of Rh nearest the fault, and is uncertain by about 1.5, from the reference alone. The other is from the fault's own stress, as each per cent changes the lattice by +0.132%, taken as alike along all axes.", "r2SCAN": -8.7, "its_parts": {"from_the_sites": -6.7, "from_the_lattice": -2.0}}, "relaxation_volume_at_the_reference_from_the_cell's_pressure_r2SCAN_ang3": 5.4, "clean_fault_r2SCAN": {"energy_mJ_per_m2": 248, "expansion_along_the_normal_ang": 0.0, "volume_for_each_site_ang3": 13.73}, "perfect_crystal_r2SCAN": {"space_group": "Fm-3m (225)", "unstrained_cell_to_which_the_indices_refer": {"a_ang": 3.801, "b_ang": 3.801, "c_ang": 3.801, "alpha": 90.0, "beta": 90.0, "gamma": 90.0}, "bulk_modulus_at_fixed_shape_and_sites_GPa": 281}, "structures_r2SCAN": {"about": "The atoms are those nearest the guest, in Å from it, with z along the fault's normal.", "cell_ang": [[8.063, -4.655, 0.0], [0.0, 9.311, 0.0], [0.0, 0.0, 24.144]], "at_a_height_of_-1.11_ang": ["Sn 0.000 0.000 0.000", "Rh 1.356 2.365 -0.020", "Rh 2.726 -0.009 -0.020", "Rh -1.371 -2.357 -0.020", "Rh 1.371 -2.357 -0.020", "Rh -2.726 -0.009 -0.020", "Rh -1.356 2.365 -0.020", "Rh 1.374 0.793 2.222", "Rh 0.000 -1.587 2.222", "Rh -1.374 0.793 2.222", "Rh 1.361 0.786 -2.243", "Rh 0.000 -1.572 -2.243", "Rh -1.361 0.786 -2.243", "Rh -2.690 -1.553 2.203", "Rh 2.690 -1.553 2.203", "Rh 0.000 3.106 2.203", "Rh -2.686 -1.551 -2.217", "Rh 2.686 -1.551 -2.217", "Rh 0.000 3.102 -2.217", "Rh 0.000 0.000 4.386", "Rh 4.026 2.325 -0.017", "Rh 0.000 -4.649 -0.017", "Rh -4.026 2.325 -0.017", "Rh 1.346 -3.881 2.202", "Rh -2.688 3.106 2.202", "Rh 1.342 -3.883 -2.219", "Rh -2.692 3.104 -2.219", "Rh -1.345 -0.776 -4.410", "Rh 0.000 1.553 -4.410", "Rh 1.345 -0.776 -4.410"], "at_the_reference": ["Sn 0.000 0.000 0.000", "Rh 1.362 2.359 0.000", "Rh 2.724 0.000 0.000", "Rh -1.362 -2.359 0.000", "Rh 1.362 -2.359 0.000", "Rh -2.724 0.000 0.000", "Rh -1.362 2.359 0.000", "Rh 1.363 0.787 -2.237", "Rh -1.363 -0.787 2.237", "Rh 1.363 -0.787 2.237", "Rh 0.000 -1.574 -2.237", "Rh 0.000 1.574 2.237", "Rh -1.363 0.787 -2.237", "Rh 2.685 1.550 2.198", "Rh -2.685 -1.550 -2.198", "Rh 0.000 -3.100 2.198", "Rh 2.685 -1.550 -2.198", "Rh -2.685 1.550 2.198", "Rh 0.000 3.100 -2.198", "Rh 4.032 2.328 0.000", "Rh 0.000 4.655 0.000", "Rh 4.032 -2.328 0.000", "Rh 2.694 -3.105 2.201", "Rh 1.342 -3.885 -2.201", "Rh -1.342 3.885 2.201", "Rh -2.694 3.105 -2.201", "Rh 1.344 0.776 4.403", "Rh -1.344 -0.776 -4.403", "Rh 0.000 -1.552 4.403", "Rh 1.344 -0.776 -4.403"]}, "run_times": ["r²SCAN relaxation of the perfect crystal, in the DFT code (1 atoms): 13 s on 8 vCPUs (AMD EPYC).", "r²SCAN relaxation of a fault, with single points of it and of the perfect crystal, in the DFT code (11 atoms): 267 s on 16 vCPUs (AMD EPYC).", "a search of a guest's sites and forms on the learned potential PET-MAD (132 atoms): 66 s on 16 vCPUs (AMD EPYC).", "r²SCAN runs of the wide cell without a guest, in the DFT code, 2 runs (132 atoms): 138 to 260 s each on 16 vCPUs (AMD EPYC, Intel Xeon).", "r²SCAN relaxation and single point of a guest at one site, in the DFT code, 5 runs (132 atoms): 939 to 2,206 s each on 16 vCPUs (AMD EPYC, Intel Xeon).", "PBEsol search for the perfect crystal's volume, in the DFT code (1 atoms): 7 s on 8 vCPUs (AMD EPYC).", "PBEsol single points on r²SCAN's structures, in the DFT code, 3 runs (132 atoms): 403 to 851 s each on 16 vCPUs (AMD EPYC, Intel Xeon).", "RPBE search for the perfect crystal's volume, in the DFT code (1 atoms): 8 s on 8 vCPUs (AMD EPYC).", "RPBE single points on r²SCAN's structures, in the DFT code, 3 runs (132 atoms): 497 to 819 s each on 16 vCPUs (AMD EPYC, Intel Xeon)."]}